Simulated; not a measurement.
{"formula": "MoSeS", "space_group": "P6_3mc", "property": "band gap", "method": {"name": "HSE06, without phonons or spin–orbit coupling, but for the values that name the coupling", "program": "dft", "known_error": "In our tests on 150 semiconductors to which it gave 1 to 4 eV, HSE06 missed the measured gap by 0.3 eV on average, and was up to about 1 eV too narrow in ionic ones."}, "notes": ["HSE06's band edges were sought on its k-mesh, at points where the ground state's bands lie at or near their edges, and where its own levels pointed to a narrower gap. So a place that symmetry doesn't fix is usually taken from those bands, and is only rough.", "Coordinates of k are in the reciprocal axes of the conventional cell."], "values": {"band_gap_eV": 1.36, "gap_type": "indirect", "valence_top_at": "Γ", "conduction_bottom_at": "near k = (0.18, 0.18, 0)", "least_direct_gap_eV": 1.96, "least_direct_gap_at": "K", "band_gap_with_spin_orbit_eV": 1.35}, "measured": ["Measured on MoSSe (P3m1): optical gap 1.68 eV (film, 1 layer, photoluminescence).", "Measured on MoSSe (Janus 1H monolayer, P3m1): optical gap 1.75 eV (monolayer, 77 K, photoluminescence)."], "structure": {"cell": {"a": 3.238, "c": 12.733}, "sites": [["Mo", "2b", "1/3", "2/3", 0], ["Se", "2b", "1/3", "2/3", 0.367], ["S", "2b", "1/3", "2/3", 0.6195]], "relaxed_in": "r²SCAN+rVV10", "starting_structure": "a calculated one from the Open Quantum Materials Database"}, "ground_state": {"method": "r²SCAN+rVV10", "program": "dft", "energy_above_hull_meV_per_atom": 6, "band_gap_eV": 0.93, "magnetic_order": "none"}, "notes_on_the_results": {"notes": ["The gap with spin–orbit coupling is HSE06's, less the 0.01 eV that the coupling takes from the gap in r²SCAN on this structure."]}, "run_times": {"this_property": ["HSE06 single point with band energies (6 atoms, 243 k-points, bands at 3 k-points): 27 s on 16 vCPUs (AMD EPYC).", "HSE06 single point (6 atoms, 243 k-points): 22 s on 16 vCPUs (AMD EPYC).", "r²SCAN single point, 2 runs (6 atoms): 5 s (98 k-points) and 7 s (432 k-points) on 4 vCPUs (AMD EPYC).", "r²SCAN single point with band energies, 3 runs (6 atoms, 300 k-points): from 8 s (bands at 20 k-points) to 13 s (bands at 124 k-points) on 4 vCPUs (AMD EPYC), summing to 29 s.", "r²SCAN+SOC single point with band energies (6 atoms, 243 k-points, with a search for the band edges over many further k-points): 11 s on 16 vCPUs (AMD EPYC).", "Together these used 19 vCPU-minutes.", "Of these, the runs added for a study of the band edges with spin–orbit coupling (methods run: r²SCAN, r²SCAN+SOC) used 5.7 vCPU-minutes.", "A calculation may also rest on runs that weren't added for it."]}}